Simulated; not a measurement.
{"formula": "CaCrTeO6", "space_group": "P-31c", "property": "surface energy and band edges", "of": {"face": "(1 0 -1 2)", "termination": "2 O, with 2 O at 0.18 Å and CrTe at 0.56 Å beneath it as cut"}, "method": {"name": "r²SCAN on a slab", "program": "dft"}, "notes": ["The cut breaks 6.0 Ca–O (2.38 to 2.42 Å), 3.0 Cr–O (1.95 Å) and 3.0 Te–O (1.97 Å) bonds per nm², for the two new faces together.", "The slab is bare and stoichiometric. A learned potential (PET-OMat) chose its cut and starting positions, from which r²SCAN relaxed it, with its middle held.", "The values leave out spin–orbit coupling.", "The remaining notes are on the crystal's structure and ground state.", "r²SCAN can choose the wrong magnetic order, or give one to a crystal that really has none."], "caution": "Some of these results are doubtful; see the notes after them.", "structure": {"cell": {"a": 5.083, "c": 10.082}, "sites": [["Ca", "2b", 0, 0, 0], ["Cr", "2c", "1/3", "2/3", 0.25], ["Te", "2d", "2/3", "1/3", 0.25], ["O", "12i", -0.0021, 0.373, 0.6444]], "relaxed_in": "r²SCAN", "starting_structure": "a calculated one from the Alexandria database", "slab": {"atoms": 216, "thickness_A": 20.1, "surface_cell": {"a": 10.1, "b": 13.31, "gamma": 90.3}}}, "values": {"surface_energy_J_per_m2": null, "ionisation_energy_eV": null, "electron_affinity_eV": null}, "ground_state": {"method": "r²SCAN", "program": "dft", "energy_above_hull_meV_per_atom": 17, "magnetic_order": "antiferromagnetic"}, "notes_on_the_results": {"notes": ["The slab, or the cell that it's set against, may not have kept the crystal's state of spins and orbitals, since the slab has under a quarter of that cell's gap. So its figures are unreliable, and none is given as a value.", "The remaining notes are on the crystal's structure and ground state.", "In its magnetic order, a distortion strains the crystal by up to 1.7% and shifts atoms by up to 0.06 Å, which is averaged out in the structure that is given.", "Without a U, the gap in r²SCAN of a compound with moments on an open d shell can be several times too narrow."], "on_the_method": {"known_error": "None applies, since it gives no value."}}, "run_times": {"this_property": ["The learned potential PET-OMat, first guess at the structure, which DFT may not use (36 atoms): 9 s on 4 vCPUs (Intel Xeon).", "The learned potential PET-OMat, screening and relaxations of candidate slabs, 5 runs: from 11 s (at most 96 atoms) to 13 min (at most 200 atoms, 9 faces) on 16 vCPUs (AMD EPYC), summing to 22 min.", "r²SCAN relaxation in a fixed cell, 10 runs (spin-polarised, cell with vacuum): from 82 s (72 atoms, 15 k-points, 7 steps) to 9.6 min (144 atoms, 12 k-points, 6 steps) on 16 vCPUs (AMD EPYC), summing to 51 min.", "r²SCAN relaxation in a fixed cell (216 atoms, 12 k-points, spin-polarised, cell with vacuum, 8 steps): 13 min on 32 vCPUs (AMD EPYC).", "r²SCAN single point, 16 runs (spin-polarised): from 30 s (36 atoms, 72 k-points) to 12 min (144 atoms, 30 k-points, cell with vacuum) on 16 vCPUs (AMD EPYC), summing to 52 min.", "r²SCAN single point (216 atoms, 30 k-points, spin-polarised, cell with vacuum): 17 min on 32 vCPUs (AMD EPYC).", "r²SCAN single point with band energies (216 atoms, 30 k-points, bands at 14 k-points, spin-polarised, cell with vacuum): 26 min on 32 vCPUs (Intel Xeon).", "r²SCAN single point with band energies, 6 runs (spin-polarised): from 13 s (36 atoms, 16 k-points, bands at 1 k-point) to 10 min (180 atoms, 9 k-points, bands at 14 k-points, cell with vacuum) on 16 vCPUs (AMD EPYC), summing to 36 min.", "HSE06 single point with band energies (36 atoms, 16 k-points, bands at 2 k-points, spin-polarised): 90 s on 16 vCPUs (AMD EPYC).", "HSE06 single point, 4 runs (spin-polarised, cell with vacuum): from 8.4 min (72 atoms, 8 k-points) to 12 min (108 atoms, 4 k-points) on 16 vCPUs (AMD EPYC), summing to 41 min.", "Together these used 84 vCPU-hours.", "These runs were for 5 cuts of its faces together."]}}